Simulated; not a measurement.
{"formula": "Ni4Pt4Cu", "space_group": "I4/mmm", "property": "orbital make-up of the electronic states", "method": {"name": "r²SCAN, with Löwdin's projections of the states", "program": "our DFT code", "known_error": "In our tests on 61 crystals, our DFT code and VASP agreed within 0.05 eV on a centre and 1 point on a share nine times in ten, but another choice of orbitals often changes a share by 10 to 60% of itself, and typically moves a centre by 0.1 eV, or by 0.3 for an early metal's d and 0.7 for a metal's p."}, "notes": ["Our DFT code projects the states on free atoms' orbitals, made orthogonal by Löwdin's method, and our own script averages over energy, so counts and shares are approximate.", "A shell's centre is the mean energy of the middle 80% of its filled states, over all its element's atoms, and its marks are the means around their 10% and 90% points. Its count includes its share of the bonds, so a formally empty shell has one too.", "Energies are from the Fermi level, and states are counted down to −12 eV. A shell may have gaps between its marks, so its centre is a mean and needn't be a level. Weight in a distant band can pull a mark far out, and the centre too.", "Densities of states are of both spins, and are converged to about 5%, except beside narrow peaks and in dips. Those at the Fermi level are averaged over about 0.1 eV, so beside a steep edge they take in its tail.", "The rest of the states lies in shells that aren't named, such as most elements' outer s, or in no orbital, as between the atoms. Most metals' empty p shells aren't projected on, so their neighbours' counts and shares take in part of that weight.", "These states are calculated without spin–orbit coupling, which would split Pt 5d.", "The remaining notes are on the crystal's structure and ground state.", "r²SCAN can give a metal moments that are too large, or that the real one lacks, and can choose the wrong order."], "structure": {"cell": {"a": 7.97, "c": 3.706}, "sites": [["Ni", "8i", 0.3433, 0, 0], ["Pt", "8h", 0.3323, 0.3323, 0], ["Cu", "2a", 0, 0, 0]], "relaxed_in": "r²SCAN", "starting_structure": "a calculated one from the Alexandria database"}, "values": {"filled_shells": {"Ni 3d": {"electrons_per_atom": 8.7, "centre_eV": -2.19, "lower_mark_eV": -4.3, "upper_mark_eV": -0.7}, "Pt 5d": {"electrons_per_atom": 9.0, "centre_eV": -3.67, "lower_mark_eV": -6.0, "upper_mark_eV": -0.8}, "Cu 3d": {"electrons_per_atom": 9.7, "centre_eV": -2.79, "lower_mark_eV": -4.7, "upper_mark_eV": -1.5}}, "states_at_the_fermi_level_per_eV_per_atom": 0.94, "mean_states_per_eV_per_atom_in_ranges_from_the_fermi_level": {"−1.5 to 0 eV": 1.47, "−0.3 to 0 eV": 0.93, "0 to 0.3 eV": 1.13, "0 to 1.5 eV": 0.58}, "shares_at_the_fermi_level_percent": {"Ni 3d": 52, "Pt 5d": 35, "Cu 3d": 3, "the rest": 10}, "states_at_the_fermi_level_per_eV_per_atom_of_its_element": {"Ni 3d": 1.11, "Pt 5d": 0.73, "Cu 3d": 0.27}}, "ground_state": {"method": "r²SCAN", "program": "our DFT code", "energy_above_hull_meV_per_atom": 79, "magnetic_order": "ferromagnetic"}, "notes_on_the_results": {"notes": ["Within 1.5 eV of the Fermi level the density of states, per eV and atom and averaged over about 0.1 eV, is highest (2.08) at −1.25 eV. Within 1.5 eV of the Fermi level it is lowest (0.24) at the upper end of that range."]}, "run_times": {"this_property": ["Our DFT code, r²SCAN single point with density of states (9 atoms, 11×11×11 k-mesh, 20×20×20 k-mesh for the density of states, spin-polarised): 1.7 min on 16 vCPUs (AMD EPYC)."]}}